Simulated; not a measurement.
{"formula": "Sb2OSe2", "space_group": "C2/m", "property": "Mössbauer parameters", "of": {"nucleus": "121Sb"}, "method": {"name": "r²SCAN+rVV10", "program": "dft", "known_error": "In our tests its isomer shifts missed 16 measured ones by 0.5 mm/s on average, and its quadrupole couplings missed 83 measured ones of various elements, three of them Sb's, by 10% in the median."}, "notes": ["The parameters are for atoms at rest. Velocities are for the γ ray of 37.13 keV. The coupling is eQVzz, for the ground level's tabulated quadrupole moment Q of −543 mb (Stone, IAEA, INDC(NDS)-0833, 2021). A site's number counts its element's sites in the structure's order.", "The isomer shift is against InSb, from the density at the nucleus by a straight line that is fitted to the measured shifts of 16 sites. In our tests that line put InSb itself at +0.47 mm/s, and not at zero. How well it ranks similar crystals hasn't been tested.", "Spin–orbit coupling is left out, which can move the gradients at and beside Sb. In our tests it moved some heavy elements' by next to nothing, and Bi's in Bi₂Se₃ by over half.", "The remaining notes are on the crystal's structure and ground state.", "Without spin–orbit coupling, a narrow gap in r²SCAN+rVV10 of a compound of Sb, Te, Hg or Tl can be too wide as well as too narrow."], "structure": {"cell": {"a": 11.375, "b": 4.106, "c": 10.528, "beta": 103.53}, "sites": [["Sb", "4i", 0.1144, 0, 0.3786], ["Sb", "4i", 0.2009, 0, 0.8713], ["O", "4i", 0.2587, 0, 0.0677], ["Se", "4i", 0.3462, 0, 0.413], ["Se", "4i", 0.413, 0, 0.8119]], "relaxed_in": "r²SCAN+rVV10", "starting_structure": "a calculated one, made by putting other elements into a structure from the Materials Project or the Crystallography Open Database and relaxing it with the learned potential PET-OMat"}, "values": {"sites": {"Sb1": {"isomer_shift_mm_per_s": -6.08, "quadrupole_coupling_mm_per_s": 8.57, "Vzz_1e21_V_per_m2": -19.5, "asymmetry": 0.02, "Vzz_axis": "towards a neighbouring Se"}, "Sb2": {"isomer_shift_mm_per_s": -4.32, "quadrupole_coupling_mm_per_s": 13.38, "Vzz_1e21_V_per_m2": -30.5, "asymmetry": 0.52, "Vzz_axis": "at 45° to its shortest bond (to O)"}}, "mean_isomer_shift_mm_per_s": -5.2}, "ground_state": {"method": "r²SCAN+rVV10", "program": "dft", "energy_above_hull_meV_per_atom": 6, "magnetic_order": "none"}, "notes_on_the_results": {"notes": ["By Löwdin's projections, Sb1's valence shell holds 1.89 s and 2.49 p electrons, of which the p orbital along the axis of Vzz holds 0.90 electrons, and the two across it 0.79 each on average; Sb2's valence shell holds 1.75 s and 2.08 p electrons, of which the p orbital along the axis of Vzz holds 0.90 electrons, and the two across it 0.59 each on average. These counts move charge from anions to cations, so they compare only between sites with like neighbours, and to about 0.03 electron. In our tests such counts followed large changes of a gradient, but not always those of about 10%. In a few test crystals an s electron was worth about −19 mm/s of shift, and a p electron +1."]}, "run_times": {"this_property": ["r²SCAN+rVV10 single point with electric field gradients (10 atoms, 180 k-points): 9 s on 16 vCPUs (AMD EPYC).", "r²SCAN+rVV10 single point (10 atoms, 180 k-points): 10 s on 16 vCPUs (AMD EPYC).", "Together these used 5.1 vCPU-minutes."]}}